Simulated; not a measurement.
{"formula": "BaI2", "space_group": "P-62m", "property": "electric field gradients and quadrupole couplings", "method": {"name": "r²SCAN+rVV10", "program": "dft", "known_error": "In our tests on 74 crystals, 83 quadrupole couplings of various elements lay typically 10% from the measured ones, and within 25% four times in five, though small ones can be far off."}, "notes": ["The gradients are for atoms at rest. Vzz is the tensor's principal value of largest size. A coupling is the size of eQVzz/h, for the isotope's tabulated quadrupole moment Q (Stone, IAEA, INDC(NDS)-0833, 2021). A site's number counts its element's sites in the structure's order.", "Spin–orbit coupling is left out, which can move the gradients at and beside I. In our tests it moved some heavy elements' by next to nothing, and Bi's in Bi₂Se₃ by over half.", "The remaining notes are on the crystal's structure and ground state.", "The gap of a halide in r²SCAN+rVV10 is typically 25 to 35% too narrow, by our tests.", "With spin–orbit coupling a gap in r²SCAN+rVV10 is usually too narrow, so it needn't be nearer the real one than the gap without."], "caution": "Some of these results are doubtful; see the notes after them.", "structure": {"cell": {"a": 9.151, "c": 5.142}, "sites": [["Ba", "1a", 0, 0, 0], ["Ba", "2d", "1/3", "2/3", 0.5], ["I", "3f", 0.4072, 0, 0], ["I", "3g", 0.7431, 0, 0.5]], "relaxed_in": "r²SCAN+rVV10", "starting_structure": "a calculated one from the Materials Project"}, "values": {"sites": {"Ba1": {"Vzz_1e21_V_per_m2": -4.07, "asymmetry": 0.0, "isotope": "137Ba", "quadrupole_coupling_size_MHz": 23.2, "highest_NQR_line_MHz": 11.6}, "Ba2": {"Vzz_1e21_V_per_m2": 6.23, "asymmetry": 0.0, "isotope": "137Ba", "quadrupole_coupling_size_MHz": 35.5, "highest_NQR_line_MHz": 17.8}, "I1": {"Vzz_1e21_V_per_m2": -10.7, "asymmetry": 0.85, "Vzz_axis": "at right angles to c (towards a neighbouring Ba)", "isotope": "127I", "quadrupole_coupling_size_MHz": 179, "highest_NQR_line_MHz": 48.4}, "I2": {"Vzz_1e21_V_per_m2": 3.43, "asymmetry": 0.79, "Vzz_axis": "at right angles to c", "isotope": "127I", "quadrupole_coupling_size_MHz": 57.0, "highest_NQR_line_MHz": 15.6}}}, "ground_state": {"method": "r²SCAN+rVV10", "program": "dft", "energy_above_hull_meV_per_atom": 0, "magnetic_order": "none"}, "notes_on_the_results": {"notes": ["By Löwdin's projections, I1's p orbital along the axis of Vzz holds 1.84 electrons, and the two across it 1.79 each on average; I2's p orbital along the axis of Vzz holds 1.76 electrons, and the two across it 1.79 each on average. These counts move charge from anions to cations, so they compare only between sites with like neighbours, and to about 0.03 electron. In our tests an imbalance of under 0.2 electron followed the gradient poorly.", "Where the asymmetry is near 1, Vzz's sign and axis say little."]}, "run_times": {"this_property": ["r²SCAN+rVV10 single point with electric field gradients (9 atoms, 128 k-points): 26 s on 4 vCPUs (AMD EPYC).", "r²SCAN+rVV10 single point (9 atoms, 128 k-points): 29 s on 4 vCPUs (AMD EPYC).", "Together these used 3.7 vCPU-minutes."]}}